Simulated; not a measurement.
{"formula": "MgIn2Te4", "space_group": "I-4", "property": "large polarons", "method": {"name": "r²SCAN+rVV10, by Fröhlich's model and Feynman's solution of it, from the band masses, the Born charges and the vibrations at Γ, with the response to a field in r²SCAN", "program": "dft", "known_error": "In our tests on six simple semiconductors and halides, the electrons' coupling lay within 20% of the value that follows from measurements in five (listed by Devreese, arXiv:cond-mat/0004497) and was half of it in CuCl (whose measured phonon we took from memory), and holes, edges of d or f bands and compounds of Pb, Bi or Po weren't tested."}, "notes": ["Spin–orbit coupling is left out. Where an edge is made of the levels of In or Te, other than s levels, it can change that carrier's mass severalfold, and the other values change with the mass.", "Masses are in electron masses, at the polar phonons' energy from each band edge, and α is the Fröhlich coupling. The model leaves out short-range forces, which can trap a carrier whatever its α.", "Here k is in the reciprocal vectors of the cell that is given.", "The remaining notes are on the crystal's structure and ground state.", "The gap in r²SCAN+rVV10 is typically 20 to 30% too narrow, by our tests.", "With spin–orbit coupling a gap in r²SCAN+rVV10 is usually too narrow, so it needn't be nearer the real one than the gap without."], "values": {"electron_frohlich_coupling": 0.383, "electron_polaron_binding_meV": 8.4, "electron_polaron_mass_m_e": 0.19, "hole_frohlich_coupling": 0.718, "hole_polaron_binding_meV": 16, "hole_polaron_mass_m_e": 0.69, "mean_longitudinal_polar_phonon_meV": 22}, "structure": {"cell": {"a": 6.28, "c": 12.486}, "sites": [["Mg", "2a", 0, 0, 0], ["In", "2b", 0, 0, 0.5], ["In", "2c", 0, 0.5, 0.25], ["Te", "8g", 0.2273, 0.273, 0.6359]], "relaxed_in": "r²SCAN+rVV10", "starting_structure": "a calculated one from the Materials Project"}, "ground_state": {"method": "r²SCAN+rVV10", "program": "dft", "energy_above_hull_meV_per_atom": 0, "magnetic_order": "none"}, "notes_on_the_results": {"notes": ["ε∞ is 7.54 and ε₀ is 10.3, and 1/ε∞ − 1/ε₀, as a mean over directions, is 0.0356. The longitudinal polar modes that screen most lie between 9 and 33 meV. One mean stands for them only roughly.", "Electrons, at Γ: the conductivity mass is 0.17, and α uses ⟨√m⟩² = 0.17. Summed over the polar modes, α is 0.38, and with a mean phonon of 22 meV the length √(ħ/2mω) is 31.7 Å. The polaron is bound by 8.4 meV, and its mass is 0.19. Another valley at the zone-boundary point k = (0, 0, 1), 0.10 eV further from the gap, is left out.", "Holes, at Γ: the conductivity mass is 0.60, and α uses ⟨√m⟩² = 0.62, over 2 bands. Summed over the polar modes, α is 0.72, and with a mean phonon of 22 meV the length √(ħ/2mω) is 16.8 Å. The polaron is bound by 15.8 meV, and its mass is 0.69. With the band's anisotropy, the coupling is taken to add to the polaron's mass as α = 0.80 would in a round band. By direction and band, the masses run from about 0.13 to 3.1 or more, so one mass stands for them only roughly."]}, "run_times": {"this_property": ["r²SCAN+rVV10 finite-difference Γ-point phonons with their ground state (7 atoms, 75 k-points): 4.1 min on 4 vCPUs (Intel Xeon).", "r²SCAN DFPT permittivity and Born charges with their ground state (7 atoms, 75 k-points, 7×7×7 k-mesh for the density and further k-points of its own for the field's response): 1.9 min on 4 vCPUs (AMD EPYC 9R45).", "r²SCAN+rVV10 single point with band energies, 4 runs (7 atoms, 36 k-points): from 9 s (bands at 17 k-points) to 15 s (bands at 49 k-points) on 4 vCPUs (AMD EPYC), summing to 45 s.", "Together these used 27 vCPU-minutes."]}}